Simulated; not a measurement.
{"material": "amorphous Dy₀.₆Ga₀.₄O₁.₅ on Si", "family": "amorphous insulators on silicon, germanium and other cubic channels", "design": {"channel": "Si", "host": "Dy", "guest": "Ga", "share": 0.4, "nitrogen": 0}, "what": "one periodic stack of amorphous Dy₀.₆Ga₀.₄O₁.₅ and Si(001), with two interfaces", "formula": "Dy29Ga19O88Si88", "method": "A stack is periodic, with two abrupt interfaces on Si(001), and has no native oxide, interlayer, hydrogen or fixed charge. The insulator has just enough extra anions to take the electrons of the faces' cut bonds. The insulator was melted and quenched between the faces by the learned potential PET-MAD, with every mass set to 25 u, under restraints that keep the channel whole, its back bonds free of anions, the anions apart and the film unpolarised. Then r²SCAN relaxed it for up to about eight steps at one k-point, with the channel's inner planes held, and lined up the two sides by the potentials at their atoms. The insulator's edges are medians over 6 cells of the glass alone, which PET-MAD quenched and r²SCAN relaxed. They are from PBE0 with 1/ε∞ of exact exchange, in one snapshot of PET-MAD's zero-point and 300 K vibrations. The channel's edges are HSE06's at r²SCAN's lattice, with the valence edge raised as spin–orbit coupling raises r²SCAN's. The code is our DFT code, but for the channel's lattice and spin–orbit shift and the glass's ε∞, which are VASP's.", "check_against_measurements": {"summary": "This method failed its check, against internal photoemission from one group on 12 channels and photoemission from seven groups on silicon. Between channels, a change in the insulator's conduction edge over the channel's valence edge was 0.68 eV off (root mean square), where 0.5 was allowed and predicting no change gives 0.70. A change of insulator was 0.69 eV off for electrons, against 0.64, and 0.87 for holes, against 0.92. Without silica, both were about twice as far off as predicting no change. Against internal photoemission, the conduction edges of insulators other than silica lay 0.5 eV too low on silicon, on average, and 0.5 eV too high on germanium. Barriers for holes were 0.7 eV too high on average, and Al₂O₃'s and HfO₂'s on silicon 0.9 to 2.3 eV too high. Nine of the alloy channels weren't compared, SiGe among them. The channel's gap, which the barrier for electrons subtracts, is unchecked, as are the density, the permittivity and the bonds.", "properties": {}}, "known_limit": "Where our DFT code holds a lanthanide's 4f shell in the core, it uses pslibrary's PAW files with an added f projector. That projector was set by agreement with VASP, so a repeat in VASP isn't wholly independent.", "caveats": ["The potential feels no long-range field, and it sets where the ions near the interface end up, and so the interface's dipole. Melting eight pairs again in r²SCAN moved their mean barriers by up to 0.7 eV, and the standard errors leave that out.", "A stack has a gap if r²SCAN gives it over 0.3 eV at its one k-point. The others are averaged in, and the mean is unsound if they are the majority.", "The learned potential treated Dy as Y. DFT has Dy with its 4f shell in the core, so the edges leave out any 4f levels.", "By our own rule, a cell is partly crystallised if its cations' strongest Bragg peak is over half a perfect crystal's. Glassy ones have 0.15 to 0.4 of it, and some lie between.", "The hybrid's gaps of these glasses can miss those of real films by about 2 eV either way. Silica's is 9.9 eV against a measured 8.9 (Afanas'ev and Stesmans, 2000)."], "against_photoemission": "This very pair wasn't compared. This design may miss by another amount.", "this_stack": {"electron_barrier_ev": 1.04, "hole_barrier_ev": 3.174, "r2scan_gap_at_one_k_point_ev": 1.233}, "mean_of_all_stacks": {"electron_barrier_ev": 1.11, "hole_barrier_ev": 3.107, "percent_with_a_gap": 90.0}, "partly_crystallised": false, "strongest_bragg_peak_of_the_cations": 0.376, "mean_atom_of_the_channel_faces": {"bonds_to_insulator_anions": 2.0, "bonds_to_insulator_cations": 0.0, "bonds_along_the_face": 0.0, "share_with_under_four_bonds": 0.0}, "largest_force_left_ev_angstrom": 0.059, "quench_ps": 14.4, "structure_from_learned_potential": {"lattice_angstrom": [[10.88, 0.0, 0.0], [0.0, 10.88, 0.0], [0.0, 0.0, 31.179]], "sites_fractional": [["Si", 0.9947, 0.9717, 0.4392], ["Si", 0.2711, 0.2819, 0.4348], ["Si", 0.0258, 0.5239, 0.4375], ["Si", 0.2335, 0.7335, 0.441], ["Si", 0.5169, 0.0298, 0.4417], ["Si", 0.7249, 0.2344, 0.4374], ["Si", 0.4901, 0.479, 0.4359], ["Si", 0.7784, 0.7718, 0.4364], ["Si", 0.1331, 0.389, 0.3913], ["Si", 0.3771, 0.13, 0.3943], ["Si", 0.1322, 0.8724, 0.3926], ["Si", 0.3781, 0.6272, 0.3965], ["Si", 0.6241, 0.3703, 0.3906], ["Si", 0.8794, 0.1241, 0.3986], ["Si", 0.6296, 0.885, 0.3971], ["Si", 0.8785, 0.625, 0.3934], ["Si", 0.0022, 0.252, 0.352], ["Si", 0.253, 0.0028, 0.35], ["Si", 0.0025, 0.7498, 0.3489], ["Si", 0.2577, 0.5082, 0.348], ["Si", 0.4983, 0.2491, 0.3477], ["Si", 0.754, 0.0049, 0.3508], ["Si", 0.5037, 0.7553, 0.3524], ["Si", 0.7515, 0.5007, 0.3498], ["Si", 0.125, 0.125, 0.3053], ["Si", 0.375, 0.375, 0.3053], ["Si", 0.125, 0.625, 0.3053], ["Si", 0.375, 0.875, 0.3053], ["Si", 0.625, 0.125, 0.3053], ["Si", 0.875, 0.375, 0.3053], ["Si", 0.625, 0.625, 0.3053], ["Si", 0.875, 0.875, 0.3053], ["Si", 0.0, 0.0, 0.2617], ["Si", 0.25, 0.25, 0.2617], ["Si", 0.0, 0.5, 0.2617], ["Si", 0.25, 0.75, 0.2617], ["Si", 0.5, 0.0, 0.2617], ["Si", 0.75, 0.25, 0.2617], ["Si", 0.5, 0.5, 0.2617], ["Si", 0.75, 0.75, 0.2617], ["Si", 0.125, 0.375, 0.2181], ["Si", 0.375, 0.125, 0.2181], ["Si", 0.125, 0.875, 0.2181], ["Si", 0.375, 0.625, 0.2181], ["Si", 0.625, 0.375, 0.2181], ["Si", 0.875, 0.125, 0.2181], ["Si", 0.625, 0.875, 0.2181], ["Si", 0.875, 0.625, 0.2181], ["Si", 0.0, 0.25, 0.1745], ["Si", 0.25, 0.0, 0.1745], ["Si", 0.0, 0.75, 0.1745], ["Si", 0.25, 0.5, 0.1745], ["Si", 0.5, 0.25, 0.1745], ["Si", 0.75, 0.0, 0.1745], ["Si", 0.5, 0.75, 0.1745], ["Si", 0.75, 0.5, 0.1745], ["Si", 0.125, 0.125, 0.1309], ["Si", 0.375, 0.375, 0.1309], ["Si", 0.125, 0.625, 0.1309], ["Si", 0.375, 0.875, 0.1309], ["Si", 0.625, 0.125, 0.1309], ["Si", 0.875, 0.375, 0.1309], ["Si", 0.625, 0.625, 0.1309], ["Si", 0.875, 0.875, 0.1309], ["Si", 0.9984, 0.0011, 0.0854], ["Si", 0.2482, 0.2511, 0.0844], ["Si", 0.0056, 0.4921, 0.0873], ["Si", 0.2489, 0.7534, 0.0865], ["Si", 0.4953, 0.0045, 0.0874], ["Si", 0.7517, 0.2491, 0.088], ["Si", 0.5002, 0.5025, 0.0865], ["Si", 0.7486, 0.7504, 0.0862], ["Si", 0.1274, 0.3737, 0.0374], ["Si", 0.3723, 0.1256, 0.0402], ["Si", 0.1202, 0.8738, 0.0407], ["Si", 0.3817, 0.6355, 0.0428], ["Si", 0.6264, 0.3727, 0.0451], ["Si", 0.8748, 0.1296, 0.0417], ["Si", 0.6236, 0.8852, 0.0443], ["Si", 0.8711, 0.6103, 0.0466], ["Si", 0.9745, 0.2677, 0.9937], ["Si", 0.2607, 0.985, 0.9956], ["Si", 0.0144, 0.7087, 0.0045], ["Si", 0.2444, 0.5277, 0.9991], ["Si", 0.5238, 0.2353, 0.0005], ["Si", 0.727, 0.0255, 0.9992], ["Si", 0.4827, 0.7896, 0.9988], ["Si", 0.7642, 0.474, 0.9993], ["O", 0.0131, 0.1988, 0.9503], ["O", 0.3718, 0.6861, 0.8855], ["O", 0.2325, 0.0163, 0.8527], ["Ga", 0.4379, 0.2701, 0.9054], ["O", 0.7171, 0.7107, 0.4769], ["O", 0.0713, 0.9891, 0.4836], ["O", 0.0611, 0.1674, 0.6977], ["Dy", 0.0432, 0.7893, 0.5198], ["O", 0.0333, 0.6891, 0.8212], ["Ga", 0.1715, 0.0287, 0.7015], ["O", 0.8579, 0.5155, 0.8361], ["Dy", 0.4702, 0.718, 0.816], ["Dy", 0.5464, 0.1028, 0.5482], ["O", 0.8853, 0.8694, 0.7845], ["O", 0.0389, 0.6433, 0.6473], ["O", 0.6081, 0.8014, 0.5497], ["Dy", 0.871, 0.6714, 0.7792], ["O", 0.7667, 0.5353, 0.5431], ["O", 0.6231, 0.1289, 0.9855], ["Ga", 0.9247, 0.995, 0.7483], ["O", 0.2725, 0.7826, 0.489], ["Dy", 0.8948, 0.6096, 0.5969], ["Dy", 0.4458, 0.4028, 0.5322], ["O", 0.7436, 0.0439, 0.5619], ["O", 0.9232, 0.3774, 0.7056], ["O", 0.0338, 0.6457, 0.7347], ["Dy", 0.3264, 0.376, 0.8229], ["O", 0.0175, 0.2837, 0.8426], ["Dy", 0.5035, 0.5668, 0.924], ["Ga", 0.6429, 0.6383, 0.5225], ["O", 0.1506, 0.1667, 0.5665], ["O", 0.6315, 0.2991, 0.5576], ["O", 0.4498, 0.8625, 0.661], ["O", 0.8826, 0.7904, 0.5623], ["O", 0.0087, 0.5113, 0.9073], ["O", 0.2545, 0.4435, 0.546], ["Dy", 0.6688, 0.8602, 0.9003], ["Ga", 0.5508, 0.0554, 0.8465], ["Dy", 0.6444, 0.2141, 0.7576], ["Ga", 0.3391, 0.2426, 0.7325], ["Dy", 0.0918, 0.3393, 0.5267], ["O", 0.4903, 0.154, 0.6282], ["O", 0.1464, 0.4227, 0.7601], ["O", 0.3858, 0.2126, 0.5412], ["O", 0.9054, 0.2852, 0.5526], ["Dy", 0.6604, 0.4701, 0.8338], ["O", 0.4992, 0.5997, 0.5566], ["Dy", 0.1312, 0.4784, 0.6914], ["Dy", 0.2921, 0.2726, 0.6168], ["O", 0.2808, 0.2926, 0.8864], ["Dy", 0.1877, 0.6216, 0.7826], ["O", 0.8765, 0.1436, 0.7768], ["O", 0.6548, 0.3709, 0.705], ["O", 0.8953, 0.8603, 0.4549], ["O", 0.4454, 0.4086, 0.6091], ["O", 0.2094, 0.0248, 0.9483], ["Dy", 0.3925, 0.7867, 0.5495], ["Ga", 0.1864, 0.5528, 0.5874], ["Dy", 0.8439, 0.6181, 0.9076], ["O", 0.4972, 0.4082, 0.8737], ["O", 0.1461, 0.4196, 0.622], ["O", 0.2901, 0.6123, 0.7087], ["O", 0.2001, 0.8539, 0.6959], ["Ga", 0.9036, 0.2199, 0.6829], ["O", 0.3078, 0.6654, 0.6026], ["Ga", 0.7686, 0.3704, 0.5308], ["O", 0.9852, 0.033, 0.8733], ["Dy", 0.8447, 0.1581, 0.845], ["O", 0.1973, 0.2294, 0.4765], ["O", 0.5485, 0.5203, 0.4817], ["O", 0.1006, 0.0128, 0.7624], ["Ga", 0.8577, 0.9682, 0.6571], ["O", 0.7067, 0.5334, 0.9558], ["Dy", 0.0662, 0.8801, 0.8308], ["O", 0.8538, 0.808, 0.8875], ["O", 0.257, 0.2114, 0.7859], ["Ga", 0.4506, 0.5773, 0.6146], ["Ga", 0.0142, 0.4538, 0.8517], ["Dy", 0.2551, 0.0621, 0.5148], ["O", 0.623, 0.1325, 0.4574], ["O", 0.1106, 0.6467, 0.4539], ["O", 0.1362, 0.8144, 0.8991], ["O", 0.8037, 0.2203, 0.6349], ["O", 0.4678, 0.1093, 0.8939], ["O", 0.2979, 0.3353, 0.6865], ["Dy", 0.3176, 0.0067, 0.7887], ["Ga", 0.1225, 0.0227, 0.5975], ["O", 0.5488, 0.7556, 0.9536], ["Ga", 0.4058, 0.006, 0.6345], ["O", 0.1323, 0.6267, 0.9862], ["O", 0.9614, 0.8945, 0.6952], ["O", 0.2774, 0.8069, 0.8002], ["O", 0.4852, 0.7582, 0.7391], ["Dy", 0.1839, 0.6166, 0.904], ["O", 0.8123, 0.0745, 0.7026], ["O", 0.4983, 0.8896, 0.8551], ["O", 0.626, 0.5889, 0.7826], ["O", 0.3679, 0.8806, 0.9805], ["O", 0.7765, 0.9605, 0.9557], ["O", 0.2346, 0.0561, 0.6412], ["O", 0.4495, 0.9987, 0.4875], ["O", 0.9583, 0.0356, 0.6135], ["O", 0.7684, 0.4851, 0.6331], ["O", 0.1782, 0.5024, 0.8437], ["Dy", 0.6251, 0.3269, 0.6321], ["O", 0.9962, 0.4455, 0.4792], ["O", 0.516, 0.0807, 0.79], ["O", 0.3102, 0.5168, 0.9524], ["O", 0.4675, 0.3256, 0.7601], ["O", 0.1667, 0.9022, 0.5596], ["O", 0.7745, 0.64, 0.712], ["O", 0.3816, 0.5503, 0.7934], ["O", 0.5315, 0.6057, 0.6643], ["Dy", 0.97, 0.9165, 0.9306], ["O", 0.4082, 0.9702, 0.5749], ["Ga", 0.3506, 0.7716, 0.7007], ["Dy", 0.3262, 0.8974, 0.8985], ["Dy", 0.6278, 0.7642, 0.6864], ["Ga", 0.858, 0.1524, 0.5841], ["O", 0.3831, 0.3757, 0.454], ["O", 0.6965, 0.2788, 0.8178], ["Dy", 0.0624, 0.2459, 0.7699], ["Ga", 0.7426, 0.8759, 0.5733], ["O", 0.7691, 0.3176, 0.4761], ["O", 0.7074, 0.0287, 0.8637], ["Ga", 0.0579, 0.7546, 0.6906], ["O", 0.8692, 0.3735, 0.9843], ["O", 0.9373, 0.736, 0.9615], ["O", 0.6409, 0.6443, 0.8766], ["O", 0.4818, 0.317, 0.9595], ["Dy", 0.1368, 0.1633, 0.8942], ["O", 0.0582, 0.6107, 0.5551], ["Dy", 0.4846, 0.519, 0.7323], ["O", 0.7394, 0.8678, 0.6351], ["O", 0.332, 0.0749, 0.719], ["Ga", 0.7871, 0.4811, 0.6918]]}, "structure_after_r2scan": {"lattice_angstrom": [[10.88, 0.0, 0.0], [0.0, 10.88, 0.0], [0.0, 0.0, 31.179]], "sites_fractional": [["Si", 0.991, 0.9677, 0.4385], ["Si", 0.2688, 0.2787, 0.4345], ["Si", 0.0241, 0.5215, 0.4371], ["Si", 0.2301, 0.7313, 0.4404], ["Si", 0.5146, 0.0298, 0.441], ["Si", 0.7225, 0.2324, 0.4367], ["Si", 0.4867, 0.4756, 0.4355], ["Si", 0.7744, 0.7691, 0.4362], ["Si", 0.1313, 0.3869, 0.3912], ["Si", 0.3746, 0.1281, 0.3939], ["Si", 0.1292, 0.8701, 0.3922], ["Si", 0.3761, 0.6253, 0.3966], ["Si", 0.6226, 0.3693, 0.3904], ["Si", 0.8774, 0.1221, 0.3988], ["Si", 0.627, 0.8839, 0.3973], ["Si", 0.8757, 0.6228, 0.3938], ["Si", 0.0005, 0.2502, 0.3518], ["Si", 0.2509, 0.0006, 0.3497], ["Si", 0.0001, 0.7469, 0.3487], ["Si", 0.2561, 0.5062, 0.348], ["Si", 0.4971, 0.2482, 0.3475], ["Si", 0.7522, 0.0033, 0.3507], ["Si", 0.5025, 0.7539, 0.3522], ["Si", 0.7502, 0.4996, 0.3494], ["Si", 0.125, 0.125, 0.3053], ["Si", 0.375, 0.375, 0.3053], ["Si", 0.125, 0.625, 0.3053], ["Si", 0.375, 0.875, 0.3053], ["Si", 0.625, 0.125, 0.3053], ["Si", 0.875, 0.375, 0.3053], ["Si", 0.625, 0.625, 0.3053], ["Si", 0.875, 0.875, 0.3053], ["Si", 0.0, 0.0, 0.2617], ["Si", 0.25, 0.25, 0.2617], ["Si", 0.0, 0.5, 0.2617], ["Si", 0.25, 0.75, 0.2617], ["Si", 0.5, 0.0, 0.2617], ["Si", 0.75, 0.25, 0.2617], ["Si", 0.5, 0.5, 0.2617], ["Si", 0.75, 0.75, 0.2617], ["Si", 0.125, 0.375, 0.2181], ["Si", 0.375, 0.125, 0.2181], ["Si", 0.125, 0.875, 0.2181], ["Si", 0.375, 0.625, 0.2181], ["Si", 0.625, 0.375, 0.2181], ["Si", 0.875, 0.125, 0.2181], ["Si", 0.625, 0.875, 0.2181], ["Si", 0.875, 0.625, 0.2181], ["Si", 0.0, 0.25, 0.1745], ["Si", 0.25, 0.0, 0.1745], ["Si", 0.0, 0.75, 0.1745], ["Si", 0.25, 0.5, 0.1745], ["Si", 0.5, 0.25, 0.1745], ["Si", 0.75, 0.0, 0.1745], ["Si", 0.5, 0.75, 0.1745], ["Si", 0.75, 0.5, 0.1745], ["Si", 0.125, 0.125, 0.1309], ["Si", 0.375, 0.375, 0.1309], ["Si", 0.125, 0.625, 0.1309], ["Si", 0.375, 0.875, 0.1309], ["Si", 0.625, 0.125, 0.1309], ["Si", 0.875, 0.375, 0.1309], ["Si", 0.625, 0.625, 0.1309], ["Si", 0.875, 0.875, 0.1309], ["Si", 0.9988, 0.0003, 0.0856], ["Si", 0.2485, 0.2505, 0.0844], ["Si", 0.0051, 0.4921, 0.0871], ["Si", 0.249, 0.753, 0.0863], ["Si", 0.4953, 0.004, 0.0872], ["Si", 0.7517, 0.2486, 0.088], ["Si", 0.5006, 0.5023, 0.0866], ["Si", 0.7488, 0.7496, 0.0862], ["Si", 0.127, 0.3728, 0.0373], ["Si", 0.3717, 0.1249, 0.0396], ["Si", 0.1189, 0.8729, 0.0401], ["Si", 0.3821, 0.6347, 0.0425], ["Si", 0.6256, 0.3723, 0.045], ["Si", 0.8746, 0.1274, 0.042], ["Si", 0.6236, 0.8837, 0.0441], ["Si", 0.8703, 0.61, 0.0461], ["Si", 0.9745, 0.2651, 0.9944], ["Si", 0.2598, 0.9828, 0.9954], ["Si", 0.0142, 0.7076, 0.004], ["Si", 0.244, 0.527, 0.9994], ["Si", 0.5243, 0.2338, 0.0003], ["Si", 0.7262, 0.0244, 0.9994], ["Si", 0.4818, 0.7891, 0.9987], ["Si", 0.7653, 0.4712, 0.9993], ["O", 0.0137, 0.1955, 0.9509], ["O", 0.3697, 0.6819, 0.8852], ["O", 0.2271, 0.0114, 0.8523], ["Ga", 0.4318, 0.2701, 0.9051], ["O", 0.7125, 0.7082, 0.4769], ["O", 0.0675, 0.9859, 0.483], ["O", 0.0542, 0.157, 0.6977], ["Dy", 0.0378, 0.7845, 0.5183], ["O", 0.0286, 0.6857, 0.8196], ["Ga", 0.1671, 0.0206, 0.701], ["O", 0.8549, 0.512, 0.8363], ["Dy", 0.4659, 0.7136, 0.8165], ["Dy", 0.5398, 0.0971, 0.5476], ["O", 0.8777, 0.863, 0.7835], ["O", 0.0351, 0.6348, 0.6464], ["O", 0.6004, 0.796, 0.5492], ["Dy", 0.8664, 0.6657, 0.7783], ["O", 0.7609, 0.5304, 0.543], ["O", 0.6241, 0.1285, 0.9847], ["Ga", 0.9191, 0.9883, 0.7475], ["O", 0.2702, 0.7805, 0.4885], ["Dy", 0.8891, 0.6054, 0.5959], ["Dy", 0.4401, 0.3975, 0.5316], ["O", 0.7373, 0.0382, 0.5614], ["O", 0.9202, 0.3681, 0.705], ["O", 0.028, 0.6366, 0.7337], ["Dy", 0.3182, 0.3723, 0.8214], ["O", 0.015, 0.2794, 0.8416], ["Dy", 0.5017, 0.5649, 0.9244], ["Ga", 0.6367, 0.6326, 0.5217], ["O", 0.1448, 0.1589, 0.5657], ["O", 0.6253, 0.2941, 0.557], ["O", 0.4443, 0.8547, 0.6596], ["O", 0.8768, 0.7846, 0.5612], ["O", 0.0066, 0.5069, 0.907], ["O", 0.2486, 0.439, 0.5447], ["Dy", 0.6674, 0.8576, 0.9008], ["Ga", 0.5448, 0.052, 0.8474], ["Dy", 0.6372, 0.2097, 0.7578], ["Ga", 0.3315, 0.2385, 0.7316], ["Dy", 0.087, 0.3324, 0.5258], ["O", 0.4857, 0.1462, 0.6268], ["O", 0.1462, 0.416, 0.7597], ["O", 0.3786, 0.2081, 0.5419], ["O", 0.8998, 0.2802, 0.5525], ["Dy", 0.6575, 0.4677, 0.8346], ["O", 0.494, 0.5932, 0.5566], ["Dy", 0.128, 0.4706, 0.6902], ["Dy", 0.2856, 0.2643, 0.6149], ["O", 0.2751, 0.2927, 0.8854], ["Dy", 0.1839, 0.6187, 0.7813], ["O", 0.8716, 0.1362, 0.7769], ["O", 0.6511, 0.3626, 0.7046], ["O", 0.8921, 0.8566, 0.4551], ["O", 0.4386, 0.4009, 0.6083], ["O", 0.2068, 0.0202, 0.9477], ["Dy", 0.3855, 0.7794, 0.5494], ["Ga", 0.1793, 0.5463, 0.5865], ["Dy", 0.8428, 0.6166, 0.9075], ["O", 0.4934, 0.4067, 0.8734], ["O", 0.1399, 0.4114, 0.6202], ["O", 0.286, 0.6043, 0.708], ["O", 0.195, 0.8455, 0.6968], ["Ga", 0.8982, 0.2114, 0.6821], ["O", 0.3013, 0.6576, 0.602], ["Ga", 0.763, 0.3656, 0.5304], ["O", 0.981, 0.0306, 0.8726], ["Dy", 0.8406, 0.1555, 0.8444], ["O", 0.1955, 0.2253, 0.4764], ["O", 0.5441, 0.5162, 0.4816], ["O", 0.095, 0.0058, 0.7625], ["Ga", 0.8524, 0.9601, 0.6561], ["O", 0.7072, 0.5302, 0.9555], ["Dy", 0.0598, 0.8768, 0.8306], ["O", 0.8528, 0.8071, 0.8869], ["O", 0.2509, 0.2054, 0.7854], ["Ga", 0.4442, 0.5691, 0.6141], ["Ga", 0.0112, 0.4493, 0.8516], ["Dy", 0.2512, 0.0552, 0.5138], ["O", 0.6198, 0.1324, 0.457], ["O", 0.1075, 0.6448, 0.4543], ["O", 0.1328, 0.8096, 0.8982], ["O", 0.7973, 0.2121, 0.6344], ["O", 0.458, 0.1078, 0.8937], ["O", 0.2866, 0.3251, 0.6847], ["Dy", 0.3126, 0.0023, 0.7884], ["Ga", 0.1168, 0.015, 0.5965], ["O", 0.547, 0.7538, 0.9532], ["Ga", 0.4003, 0.9986, 0.6333], ["O", 0.1326, 0.6262, 0.9857], ["O", 0.9555, 0.8848, 0.6941], ["O", 0.2758, 0.8018, 0.8002], ["O", 0.4807, 0.7493, 0.7378], ["Dy", 0.1821, 0.6122, 0.9041], ["O", 0.808, 0.0658, 0.7018], ["O", 0.4959, 0.8858, 0.856], ["O", 0.6213, 0.5854, 0.7833], ["O", 0.3673, 0.8795, 0.9798], ["O", 0.7754, 0.9573, 0.9559], ["O", 0.229, 0.0472, 0.6404], ["O", 0.447, 0.9993, 0.487], ["O", 0.9526, 0.0282, 0.6127], ["O", 0.7644, 0.4771, 0.6323], ["O", 0.1735, 0.5009, 0.8427], ["Dy", 0.6199, 0.3206, 0.6313], ["O", 0.9942, 0.4428, 0.4789], ["O", 0.5099, 0.0772, 0.7908], ["O", 0.3085, 0.5145, 0.9523], ["O", 0.4603, 0.3216, 0.7588], ["O", 0.1607, 0.8947, 0.5586], ["O", 0.7666, 0.63, 0.7113], ["O", 0.3771, 0.5467, 0.7932], ["O", 0.5269, 0.5982, 0.6634], ["Dy", 0.9689, 0.9147, 0.9306], ["O", 0.4008, 0.9643, 0.5737], ["Ga", 0.3461, 0.7634, 0.6993], ["Dy", 0.322, 0.8932, 0.8983], ["Dy", 0.6236, 0.7564, 0.6851], ["Ga", 0.8525, 0.1462, 0.5834], ["O", 0.3807, 0.3721, 0.454], ["O", 0.6932, 0.2776, 0.8168], ["Dy", 0.0574, 0.2397, 0.7689], ["Ga", 0.7364, 0.8699, 0.5719], ["O", 0.7668, 0.3159, 0.4755], ["O", 0.7016, 0.0297, 0.8651], ["Ga", 0.0527, 0.7459, 0.6897], ["O", 0.8686, 0.3699, 0.9838], ["O", 0.9378, 0.7328, 0.9603], ["O", 0.6399, 0.6422, 0.877], ["O", 0.4808, 0.3149, 0.9591], ["Dy", 0.1343, 0.1589, 0.8942], ["O", 0.0522, 0.607, 0.5545], ["Dy", 0.484, 0.5175, 0.733], ["O", 0.7343, 0.859, 0.6339], ["O", 0.3256, 0.0697, 0.7188], ["Ga", 0.7835, 0.4719, 0.6909]]}, "definitions": "The barrier for holes is the channel's valence edge less the insulator's, and that for electrons is the insulator's conduction edge less the channel's. By our own rule, the glass's valence edge passes over one filled level for every 20 anions, which in oxides usually puts it 0.2 to 0.7 eV under the highest, and with nitrogen can put it further. Its conduction edge passes over up to as many empty levels that are spread over fewer than ten atoms.", "run_times": ["r²SCAN and HSE06 on the channel's crystal in our DFT code (8 atoms): 26 s on 16 vCPUs (Intel Xeon).", "melt, quench and vibrations of the glass with PET-MAD, 6 runs (105 atoms): 1,174 to 2,427 s each on 4 vCPUs (AMD EPYC, Intel Xeon).", "r²SCAN relaxation of the glass in our DFT code, 6 runs (105 atoms): 135 to 325 s each on 16 vCPUs (AMD EPYC, Intel Xeon).", "levels of the glass in our DFT code, once with HSE06 and twice with dielectric-dependent PBE0, 6 runs (105 atoms): 336 to 485 s each on 16 vCPUs (AMD EPYC, Intel Xeon).", "melt and quench of the insulator on the channel with PET-MAD, 10 runs (224 atoms): 1,111 to 2,996 s each on 16 vCPUs (AMD EPYC).", "r²SCAN relaxation of the stack in our DFT code, 10 runs (224 atoms): 106 to 343 s each on 16 vCPUs (AMD EPYC, Intel Xeon)."]}